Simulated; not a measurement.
{"formula": "Ho5Sb3", "space_group": "P6_3/mcm", "property": "electric field gradients and quadrupole couplings", "method": {"name": "r²SCAN+rVV10", "program": "our DFT code", "known_error": "In our tests on 74 crystals, none a known magnet or with a U, 83 quadrupole couplings lay typically 10% from the measured ones, but small ones can be far off, and in four salts with nearly degenerate d orbitals Fe's Mössbauer splittings were mostly 1.6 to 3 times too large."}, "notes": ["The gradients are for atoms at rest. Vzz is the tensor's principal value of largest size. A coupling is the size of eQVzz/h, for the isotope's tabulated quadrupole moment Q (Stone, IAEA, INDC(NDS)-0833, 2021). A site's number counts its element's sites in the structure's order.", "Spin–orbit coupling is left out, which can move the gradients at and beside Sb. In our tests it moved some heavy elements' by next to nothing, and Bi's in Bi₂Se₃ by over half.", "The gradients are those of the magnetic state, whose order, uneven filling of the orbitals or slight distortion can give a site a gradient or an asymmetry that the structure's symmetry forbids. Where it makes a site's atoms differ, the largest is given. An NQR line leaves out the hyperfine field of that order, which would split it.", "In our tests on five metals of lanthanides with 4f in the core, each relaxed in both codes, our DFT code's and VASP's gradients at atoms other than the lanthanide and Pt differed by up to a quarter, and small ones and their asymmetries by more.", "Any hyperfine field from the 4f moments of Ho is left out.", "The remaining notes are on the crystal's structure and ground state.", "Ho is calculated as trivalent, with its 4f electrons held in the core, so their moment and levels are left out. Its PAW file is pslibrary's, regenerated with an added f projector that was set by agreement with VASP.", "The ground state's values with spin–orbit coupling are our DFT code's without it, plus the changes that VASP finds in r²SCAN, since our DFT code can't add it with our PAW files that hold 4f electrons in the core."], "caution": "The crystal's structure or ground state is in some doubt; see the notes after the results.", "structure": {"cell": {"a": 8.867, "c": 6.207}, "sites": [["Ho", "4d", "1/3", "2/3", 0], ["Ho", "6g", 0.2475, 0, 0.25], ["Sb", "6g", 0.6121, 0, 0.25]], "relaxed_in": "r²SCAN+rVV10", "starting_structure": "a calculated one from the Materials Project"}, "values": {"sites": {"Ho1": {"Vzz_1e21_V_per_m2": null}, "Ho2": {"Vzz_1e21_V_per_m2": null}, "Sb": {"Vzz_1e21_V_per_m2": 6.65, "asymmetry": 0.22, "Vzz_axis": "along c", "isotope": "121Sb", "quadrupole_coupling_size_MHz": 87.4, "highest_NQR_line_MHz": 26.0}}}, "ground_state": {"method": "r²SCAN+rVV10", "program": "our DFT code", "energy_above_hull_meV_per_atom": 0, "magnetic_order_without_4f_moments": "ferromagnetic", "kind_of_order_is_decided_in_this_method": false}, "notes_on_the_results": {"notes": ["In 10²¹ V/m², Vzz comes out as +9.72 (asymmetry 0.00) at Ho1 and −9.6 (asymmetry 0.41) at Ho2. That isn't given as a value, since the 4f electrons are frozen as a round shell, which leaves out their own gradient.", "By Löwdin's projections, Sb's p orbital along the axis of Vzz holds 1.24 electrons, and the two across it 1.27 each on average. These counts move charge from anions to cations, so they compare only between sites with like neighbours, and to about 0.03 electron. In our tests an imbalance of under 0.2 electron followed the gradient poorly.", "The remaining notes are on the crystal's structure and ground state.", "Learned potentials relaxed some other structures of this formula and put them higher, and DFT didn't calculate them, so one may still be lower.", "The magnetic order is undecided, since a rougher run with opposed spins, which are slight within the atomic spheres, ended near or below parallel spins and wasn't followed up. DFT often gives a metal weak moments, outside its 4f shells, that the real one lacks, so this one's may not be real."]}, "run_times": {"this_property": ["Our DFT code, r²SCAN+rVV10 single point with electric field gradients, 2 runs (16 atoms, spin-polarised): 44 s (288 k-points) and 66 s (490 k-points) on 16 vCPUs (AMD EPYC).", "Our DFT code, r²SCAN+rVV10 single point (16 atoms, 288 k-points, spin-polarised): 81 s on 16 vCPUs (AMD EPYC).", "Together these used 51 vCPU-minutes."]}}